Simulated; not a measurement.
{"formula": "Nd10S19", "space_group": "P4_2/n", "property": "point defect", "of": {"defect": "P on S's site", "site": ["S", "8g", 0.0779, 0.612, 0.7501]}, "method": {"name": "r²SCAN supercell at one k-point, searched from several starting structures in PBEsol, corrected for its size, and set against HSE06's band edges", "program": "VASP 6.6.1, with our DFT code for the band edges and the permittivity, and pydefect 0.10.1 for the correction", "known_error": "Twenty-four acceptors' levels were 0.26 eV from measured ones on average, and mostly too deep; formation energies were 0.5 eV off for Schottky and Frenkel pairs, nearly all in halides, and a like calculation of neutral oxygen vacancies was 0.8 eV off."}, "notes": ["Aligned by the mean electrostatic potential, HSE06's valence-band top lies 0.39 eV below r²SCAN's, and its conduction-band bottom 0.06 eV above r²SCAN's, whose gap is 0.75 eV with the supercell's settings. The 4f electrons of Nd are held in the core, so any band edge, level or trapping that they would bring is left out. Unless it is said below, a deep level stays put while those edges move, so its depth changes by that edge's shift.", "Only the nearest neighbours are listed, so longer bonds may be left out.", "The remaining notes are on the crystal's structure and ground state.", "Nd is calculated as trivalent, with its 4f electrons held in the core, so their moment and levels are left out. Its PAW file is pslibrary's, regenerated with an added f projector that was set by agreement with VASP."], "caution": "Some of these results are doubtful; see the notes after them.", "structure": {"origin_choice": 2, "cell": {"a": 8.967, "c": 16.221}, "sites": [["Nd", "4e", 0.75, 0.25, 0.1142], ["Nd", "8g", 0.0408, 0.1517, 0.3774], ["Nd", "8g", 0.0557, 0.1455, 0.8973], ["S", "2a", 0.25, 0.25, 0.25], ["S", "4e", 0.75, 0.25, 0.4342], ["S", "8g", 0.0298, 0.6978, 0.2509], ["S", "8g", 0.049, 0.1517, 0.0737], ["S", "8g", 0.0532, 0.1482, 0.5619], ["S", "8g", 0.0779, 0.612, 0.7501]], "relaxed_in": "r²SCAN", "starting_structure": "a calculated one from the Materials Project"}, "values": {"host_band_gap_eV": 1.19, "stable_charges": [1, -1], "further_charges_may_be_stable": true, "transition_levels": [{"charges": "+1/-1", "above_valence_band_eV": 0.41, "below_conduction_band_eV": 0.79}], "formation_energy_with_fermi_level_at_valence_band_top_eV": {"+1": 1.19, "-1": 2.0}, "formation_energy_with_fermi_level_in_mid_gap_eV": 1.4, "growth_for_these_energies": {"favours_the_defect": "most", "chemical_potentials_from_elements_at_0_K_eV": {"P": -0.95, "S": -0.25}, "in_equilibrium_with": ["solid Nd₂S₃ from the Materials Project", "solid NdPS₄ from the Materials Project"]}}, "ground_state": {"method": "r²SCAN", "program": "our DFT code", "energy_above_hull_meV_per_atom": 0, "magnetic_order_without_4f_moments": "none"}, "notes_on_the_results": {"notes": ["Charges from +1 to −1 were calculated, in a supercell of 116 atoms whose images lie 12.7 Å apart. There, at one mean-value k-point, away from Γ, VASP relaxed eleven defect structures with PBEsol, and then, with r²SCAN, the best at each charge that the defect held. A relaxation stops, often at its first step in the second functional, once it is predicted to gain under 4 meV more in the first or 8 meV in the second, and that gain is counted. One that runs out of steps may have up to 50 meV left. The size correction (after Kumagai and Oba) uses a static permittivity of 15.8 to 18.9 by axis. Of three sites it is on the one that is lowest at a charge of −1, by 1.90 and 2.14 eV in PBEsol. Its other charges were started only there, and on another site its levels may differ. Of the six sites that S has, only three were calculated.", "The level (+1/−1) is where those two charges cross, but the charge 0 may be stable between them, since the search for a trapped hole found only one that has at most a quarter of its orbital on any one atom, and whose depth this method can't give. The charge of +1 may not be stable at all, since the state at a charge of 0 may lie lower.", "At a charge of −1, it has 2 S at 2.13 to 2.17 Å, where S had 1 S at 2.14 Å, and one S atom has moved 0.7 Å towards the defect's site. At a charge of +1, it has 2 S at 2.06 to 2.48 Å, where S had 1 S at 2.14 Å, and lies 0.4 Å off the site.", "These further numbers aren't settled. A state at a charge of 0 isn't counted, since a carrier might trap itself more deeply. If it is counted, then by r²SCAN's own states, at +1, 0 and −1, the metastable (0/−1) lies 0.02 eV above the valence-band top. A carrier in a wide orbital is counted from its band edge there, and moves with it from r²SCAN to HSE06. The energy of a hole in a wide orbital depends on the cell. At its one k-point, the perfect crystal's highest filled level lies 0.04 eV below the valence-band top. At a charge of 0 the search for a trapped hole found one that is bound by 0.26 eV, but only 12% of it lies on its leading atom. The distortion that traps the hole costs 0.22 eV, so that its light would peak at 0.72 eV.", "The remaining notes are on the crystal's structure and ground state.", "At its size, the gap in r²SCAN is typically 20 to 40% too narrow, by our tests, and can be under half the real one."]}, "run_times": {"this_property": ["Our DFT code, r²SCAN single point (58 atoms, 8 k-points): 35 s on 4 vCPUs (AMD EPYC).", "Our DFT code, HSE06 single point (58 atoms, 4 k-points): 3.5 min on 32 vCPUs (AMD EPYC).", "Our DFT code, r²SCAN single point with band energies (58 atoms, 18 k-points, bands at 4 k-points): 19 s on 16 vCPUs (AMD EPYC).", "Our DFT code, r²SCAN DFPT Γ-point phonons, permittivity and Born charges with their ground state (58 atoms, 36 k-points, 144-point k-mesh for the field's response in a reduced basis): 18 min on one H100 GPU.", "pydefect, finite-size charge corrections, 20 runs: 2 to 5 s each on 4 vCPUs (AMD EPYC), summing to 57 s.", "Its runs, timed or not, include those on the perfect crystal, and any on an element, but not those behind its hull of competing phases."]}}